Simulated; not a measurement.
{"formula": "Sc2Ti4Ni3N3", "space_group": "C2/c", "property": "plasma frequency and Fermi velocity", "method": {"name": "r²SCAN", "program": "The DFT code and BoltzTraP2 26.3.1", "known_error": "In our tests on 28 metals, its plasma frequencies missed the measured ones by 13% in the median and were mostly too high, most of all in the magnets Fe and FeSn, at 1.7 and 2.6 times the measured."}, "notes": ["BoltzTraP2 interpolated the bands from 4348 irreducible k-points. The sums over the Fermi surface are at 300 K, without spin–orbit coupling. The plasma frequency is Drude's, unscreened. All electrons are taken to have one mean free path λ, which isn't calculated. Correlations that make electrons heavier are left out."], "values": {"plasma_frequency_eV": 1.82, "rms_fermi_velocity_1e5_m_per_s": 1.59, "resistivity_times_mean_free_path_1e-16_ohm_m2": 25.8, "lowest_plasma_frequency_eV": 1.64, "highest_plasma_frequency_eV": 1.99, "resistivity_times_mean_free_path_along_best_axis_1e-16_ohm_m2": 22.4, "resistivity_times_mean_free_path_along_worst_axis_1e-16_ohm_m2": 29.2}, "structure": {"cell": {"a": 8.978, "b": 5.186, "c": 13.069, "beta": 103.61}, "sites": [["Sc", "8f", 0.0413, 0.0828, 0.8808], ["Ti", "8f", 0.1123, 0.4106, 0.088], ["Ti", "8f", 0.2235, 0.4184, 0.4123], ["Ni", "4e", 0, 0.4289, 0.25], ["Ni", "8f", 0.2444, 0.1606, 0.25], ["N", "4c", 0.25, 0.25, 0], ["N", "8f", 0.0842, 0.2525, 0.5]], "relaxed_in": "r²SCAN", "starting_structure": "a calculated one from the Open Quantum Materials Database"}, "ground_state": {"method": "r²SCAN", "program": "dft", "energy_above_hull_meV_per_atom": 102, "magnetic_order": "none"}, "notes_on_the_results": {"notes": ["The plasma frequency is 1.99 eV normal to the bc plane, 1.82 along b and 1.64 along c, with a root mean square of 1.82. On their own k-mesh, these sums have 0.62 states per eV and atom at the Fermi level.", "The resistivity times λ is 22.4 × 10⁻¹⁶ Ω m² at 5° from the normal to the bc plane, 26.9 along b and 29.2 at 5° from c, with a harmonic mean of 25.8."]}, "run_times": {"this_property": ["r²SCAN single point with band energies, 15 runs (24 atoms, 160 k-points): from 38 s (bands at 86 k-points) to 4.1 min (bands at 725 k-points) on 16 vCPUs (Intel Xeon), summing to 34 min.", "BoltzTraP2, band interpolation and Boltzmann transport, 4 runs (24 atoms, 12 bands): from 6 s (86 irreducible k-points) to 16 s (1,469 irreducible k-points) on 4 vCPUs (AMD EPYC), summing to 35 s.", "BoltzTraP2, band interpolation and Boltzmann transport (24 atoms, 12 bands, 4,348 irreducible k-points): 47 s on 32 vCPUs (AMD EPYC).", "Together these used 9.7 vCPU-hours."]}}